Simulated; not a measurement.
{"formula": "SrY3S4", "space_group": "Cmmm", "property": "relaxed structure and formation energy", "method": {"name": "r²SCAN", "program": "dft", "known_error": "On compounds other than oxides and halides in our tests, it missed measured formation enthalpies by 0.06 eV per atom and volumes by 1.6% on average. Its competing phases and elements may have used any of our builds. Put on one zero, their energies agreed within 0.13 meV per atom in nine of ten, but about one magnetic run in fifty ended in another state."}, "notes": ["A learned potential took the relaxation's first steps, and DFT finished it. No distortion of lower symmetry was looked for, except any that an order of spins or orbitals brings, so the crystal may be unstable against one.", "The hull is built from a list of measured and predicted phases of these elements, in the same method. Most of those were relaxed by a learned potential and then loosely by DFT, which in a few left the potential's cell as it was.", "In our tests the cohesive energies of 22 transition metals missed by 0.4 eV per atom on average, and a compound carries its elements' errors in proportion.", "The states at the Fermi level are averaged over about 0.1 eV.", "A label such as Y1 counts that element's sites, in the structure's order.", "The formation energy is relative to fcc Sr (ferromagnetic in r²SCAN, unlike the real metal; the moments lower that metal by about 8 meV per Sr atom), hcp Y (ferromagnetic in r²SCAN, unlike the real metal; the moments lower that metal by about 40 meV per Y atom) and orthorhombic S₈.", "Our list of phases has no other structure of this formula, so none was compared."], "values": {"formation_energy_eV_per_atom": -2.276, "energy_above_hull_meV_per_atom": 38, "cohesive_energy_eV_per_atom": 5.52, "band_gap_eV": 0.0, "states_at_fermi_level_per_eV_per_atom": 0.39, "unenhanced_sommerfeld_coefficient_mJ_per_K2_per_mol_of_atoms": 0.92, "density_g_per_cm3": 4.48, "volume_Å3_per_atom": 22.35, "magnetic_order": "none", "dimensions_of_bonding": 3, "is_polar": false, "nearest_neighbours_Å": {"Y–S": 2.75, "Sr–S": 2.88}, "neighbours": {"Sr": "6 S (2 at 2.88 and 4 at 2.89 Å) [SrS₆ octahedron, angles 87 to 93°]", "Y1": "6 S at 2.75 Å [YS₆ octahedron]", "Y2": "6 S at 2.82 Å [YS₆ octahedron]", "S1": "4 Y (2 at 2.75 and 2 at 2.82 Å) and 2 Sr at 2.89 Å", "S2": "5 Y (1 at 2.75 and 4 at 2.82 Å) and 1 Sr at 2.88 Å"}, "shortest_distances_of_other_pairs_Å": {"Sr–Sr": 3.96, "Y–Y": 3.96, "Sr–Y": 3.98}, "lowest_mixture_of_other_formulas": [{"formula": "YS", "space_group": "Fm-3m", "share_of_atoms": 0.75, "formation_energy_eV_per_atom": -2.264, "structure_is_from": "the Materials Project"}, {"formula": "SrS", "space_group": "Fm-3m", "share_of_atoms": 0.25, "formation_energy_eV_per_atom": -2.464, "structure_is_from": "the Materials Project"}], "energy_above_that_mixture_meV_per_atom": 38}, "structure": {"cell": {"a": 8.001, "b": 11.273, "c": 3.964}, "sites": [["Sr", "2a", 0, 0, 0], ["Y", "2b", 0.5, 0, 0], ["Y", "4f", 0.25, 0.25, 0.5], ["S", "4h", 0.2621, 0, 0.5], ["S", "4i", 0, 0.2557, 0]], "relaxed_in": "r²SCAN", "before_relaxation": {"source": "a calculated one from the Alexandria database", "space_group": "Cmmm", "cell": {"a": 8.036, "b": 11.286, "c": 3.972}, "sites": [["Sr", "2a", 0, 0, 0], ["Y", "2b", 0.5, 0, 0], ["Y", "4f", 0.25, 0.25, 0.5], ["S", "4h", 0.2621, 0, 0.5], ["S", "4i", 0, 0.2554, 0]]}}, "notes_on_the_results": {"notes": ["Through its 6 S, Sr shares edges with 2 Sr and 10 Y, and corners with 6 Y. Through its 6 S, Y1 shares edges with 2 Sr and 10 Y, and corners with 6 Sr. Through its 6 S, Y2 shares edges with 4 Sr and 8 Y, and corners with 6 Y (Y–S–Y 176 to 177°).", "No lower state came from starting with parallel spins."]}, "run_times": {"relaxation_and_ground_state": ["The learned potential PET-MAD, first guess at the structure, which DFT may not use (8 atoms): 11 s on 4 vCPUs (AMD EPYC).", "r²SCAN single point, 5 runs (8 atoms): from 8 s (225 k-points, light settings) to 16 s (540 k-points) on 4 vCPUs (AMD EPYC), summing to 61 s.", "r²SCAN relaxation, 2 runs (8 atoms): 9 s (240 k-points, 4 steps) and 9 s (540 k-points, 3 steps) on 16 vCPUs (AMD EPYC).", "r²SCAN single point with band energies (8 atoms, 250 k-points, bands at 221 k-points): 8 s on 16 vCPUs (AMD EPYC).", "Together these used 12 vCPU-minutes."]}}